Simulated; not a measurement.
{"film": "amorphous InGaZnO₄", "defect": "one added H", "method": "Plane-wave PAW DFT in VASP 6.6.1, with the potentials In_d, Ga_d_GW, Zn, O and H, at 450 eV, in a periodic amorphous cell of about 72 metal atoms, made self-consistent at the one k-point (¼, ¼, ¼). Each run begins with a rough one in PBEsol, which in a charged cell gives a BRMIX warning, as it starts from neutral atoms. Every run is a single point at a structure that r²SCAN relaxed in our DFT code, in a cell that a learned potential had quenched. A defect's structure is a minimum from a search about one site. It needn't be the lowest there, nor its charge the stable one. The cell has one defect for about 100 O, and a uniform background cancels any charge. Its O are matched to the perfect film's by the least movement, which also names any vacant site, and a distance from the defect is from the nearest of that site and its H. r²SCAN and LAK are meta-GGAs, and HSE06 is a screened hybrid. A shift is a core electron's binding energy, as XPS sees it, less its element's mean in the perfect cell. An initial-state shift has no hole, and is that of the depth of r²SCAN's 1s level, for the metals too. A shift with the hole comes from the cost in total energy of taking an electron from one atom's O 1s, In 3d, Ga 2p or Zn 2p shell and out of the cell, while the valence electrons relax, without spin, and the atoms and the other core electrons are held. That cost less the 1s level's depth is set against its mean over eight O, or two atoms of that metal, drawn at random from the perfect cell, and the difference is added to the initial-state shift. A defect's cell is aligned with the perfect one on the levels of the half of the atoms that lie furthest from the defect. The atoms described are any hydroxyl's O, the nearest metal to any H on metal and, where electrons are trapped, the nearby metal or pair of metals whose spheres gain most s electrons in r²SCAN. Beside an H, those must also match the metals that hold the electrons in our DFT code. If that leaves no O or no metal, the most changed one is added, which is that within 4 Å whose 1s level the defect moves most, up or down. In, Ga and Zn count as bonded to O within 2.65, 2.35 and 2.5 Å, and to H within 2.45, 2.2 and 2.25, and H to O within 1.3.", "film's_making": "The film is modelled by 8 cubic, periodic and stoichiometric cells of 168 atoms, with no surface and no hydrogen of their own. A learned potential cooled each from a melt, at 10 K/ps from 1,900 to 700 K, at no pressure. r²SCAN relaxed the cells to zero pressure, though a cube keeps a shear stress of about 1 GPa, and aged them: it put a vacancy (neutral, and +2) or a proton at each O, or a hydride beside each metal atom, relaxed, undid that and relaxed again, and kept any form that was over 0.04 eV lower with no O–O or metal–metal bond. A wider search can still find lower ones. A sputtered or ALD film isn't made so, and its structure may differ.", "known_errors": "An initial-state shift can have the wrong sign beside a defect: in our first 450 or so defects, r²SCAN's hole added 0.4 to 1.0 eV at a hydroxyl, and took 0.3 to 1.0 eV from a metal with trapped electrons, 0.2 ± 0.1 from a hydride's metal and 0.1 ± 0.2 from an O beside a vacancy. Beside a charged defect that was alone, with no free carriers, the shifts would be roughly 0.2 eV higher for each positive charge and lower for each negative one, which can be 100% of them, and that isn't added. The few drawn atoms leave the zero of the shifts with a hole unsure by about 0.04 eV, or 8% of a shift of 0.5 eV. In five defects' cells, a cutoff of 600 eV or four k-points moved r²SCAN's shifts by at most 0.01 eV, or 2% of their mean size. Between gases, such shifts were within about 5% of those of PySCF with all electrons, though each metal had only two or three gases. No larger cell was tried, and no second code has repeated a film.", "lab_check": "Against hydroxyls' measured O 1s shifts in eight crystalline hydroxides and oxyhydroxides, r²SCAN's were 14% (0.16 eV) off on average, mostly too small, which passes our bar of 25%. LAK's and HSE06's were 12% off. In amorphous InGaZnO₄, ZnGa₂O₄ and ZnAl₂O₄, seven separations of O 1s from a metal's line, less the same in that metal's own oxide, were 92% (0.23 eV) off in r²SCAN, which misses that bar, though the sources themselves scatter by 0.1 to 0.3 eV. The shifts of metal–metal bonds in GaSe and InSe had the right sign and were 33% too small, but are too few for a test. No shift at a vacancy or a hydride was checked.", "series": "XPS shifts: added H atoms in amorphous InGaZnO₄", "cell": {"name": "cell 5, site 159", "atoms_with_no_defect": "In24 Ga24 Zn24 O96", "side_Å": 12.84, "film's_density_g/cm³": 5.84}, "charge": "−1", "hydrogen_is": "a hydroxyl", "atoms_within_4_Å_of_the_defect_or_described_below,_by_their_numbers_in_this_cell,_xyz_in_Å": "H 168: 0.00 0.00 0.00; O 145: 0.12 -0.35 0.91; O 78: -0.76 0.50 -1.45; Ga 35: -2.14 -0.56 -0.94; Ga 38: 1.68 0.41 1.73; O 101: 2.44 0.68 0.04; Zn 48: -1.37 -0.04 2.19; O 157: -1.56 -2.28 -0.35; O 128: -2.74 0.13 0.63; O 116: 1.45 -2.54 -0.74; Zn 57: -1.54 2.27 -1.39; Zn 64: 0.06 -0.18 -3.08; Zn 68: 2.04 2.04 -1.22; In 0: 2.79 -0.89 -1.34; Ga 40: -0.20 -2.98 -1.44; O 159: 0.43 0.30 3.31; O 160: 1.90 0.51 -2.72; In 3: 1.21 -2.86 1.37; O 111: 2.41 -1.33 2.16; O 100: 0.60 2.82 2.08; O 81: 0.49 3.16 -1.59; O 113: -0.35 -2.14 -3.06; O 73: -1.80 3.37 0.11; Ga 43: -2.55 -2.74 1.15; O 158: -2.20 -1.82 2.70; In 15: 0.17 3.95 0.40; In 18: -0.72 -3.77 3.29", "about_this_form": ["Its H is bonded as at charge +1, and metals nearby trap the two further electrons. Except in Ga-rich films with no In, such forms nearly always lie over their site's form at +1 in HSE06, even with the Fermi level at the conduction edge.", "The film doesn't go back once this defect is undone, so its changes include a lasting rearrangement."], "atoms": [{"line": "O 1s of atom 145", "is": "a hydroxyl's O", "neighbours_(and_how_many_O_each_metal_has)": "Ga at 1.92 Å (5 O), Zn at 1.98 Å (5 O); H at 0.983 Å", "from_the_defect_Å": 0.98, "in_the_perfect_film": "In at 2.04 Å (4 O), Zn at 2.08 Å (5 O), In at 2.10 Å (6 O)", "moved_from_there_Å": 3.46, "initial-state_shift_in_r²SCAN_eV": -0.29, "of_which_the_change_from_the_perfect_film_eV": -0.07, "shift_with_the_hole_eV": {"r²SCAN": 0.32, "LAK": 0.42, "HSE06": 0.28}}, {"line": "In 3d of atom 3", "is": "a metal with a share of the trapped electrons", "neighbours": "O at 2.10, 2.14 and 2.15 Å; nearest metal In at 2.87 Å", "from_the_defect_Å": 3.4, "in_the_perfect_film": "O at 2.03, 2.04, 2.04 and 2.09 Å; nearest metal Ga at 3.24 Å", "moved_from_there_Å": 0.47, "s_electrons_gained_in_r²SCAN": 0.11, "initial-state_shift_in_r²SCAN_eV": 0.18, "of_which_the_change_from_the_perfect_film_eV": 0.08, "shift_with_the_hole_eV": {"r²SCAN": -0.42, "LAK": -0.44, "HSE06": -0.45}}, {"line": "In 3d of atom 18", "is": "a metal with a share of the trapped electrons", "neighbours": "O at 2.13, 2.15, 2.24, 2.31 and 2.52 Å; nearest metal In at 2.87 Å", "from_the_defect_Å": 5.05, "in_the_perfect_film": "O at 2.10, 2.10, 2.12, 2.21, 2.29 and 2.40 Å; nearest metal Ga at 2.90 Å", "moved_from_there_Å": 0.21, "s_electrons_gained_in_r²SCAN": 0.09, "initial-state_shift_in_r²SCAN_eV": 0.37, "of_which_the_change_from_the_perfect_film_eV": 0.35, "shift_with_the_hole_eV": {"r²SCAN": -0.18, "LAK": -0.19, "HSE06": -0.22}}], "other_atoms_within_4_Å": {"columns": "the atom (and its neighbours), its distance from the defect in Å, its initial-state shift in r²SCAN, and the change in that from the perfect film, in eV", "rows": ["O 78 (GaZn2) 1.71 -0.20 0.30", "Ga 35 (4 O) 2.40 -0.12 0.17", "Ga 38 (5 O, was 4 O) 2.45 -0.41 -0.51", "O 101 (InGaZn) 2.53 -0.73 -0.46", "Zn 48 (5 O, was 4 O) 2.58 -0.48 -0.53", "O 157 (Ga3) 2.78 0.52 0.06", "O 128 (InGaZn) 2.82 -0.32 -0.24", "O 116 (In2Ga) 3.02 0.19 -0.06", "Zn 57 (4 O) 3.07 0.16 0.14", "Zn 64 (4 O) 3.09 -0.08 0.10", "Zn 68 (4 O) 3.13 -0.03 0.05", "In 0 (6 O) 3.22 0.07 0.03", "Ga 40 (4 O) 3.32 0.28 0.14", "O 159 (Ga2Zn2, was Ga2Zn) 3.35 -0.39 -0.86", "O 160 (In2Zn2) 3.35 0.23 0.01", "O 111 (In2Ga) 3.50 -0.25 -0.42", "O 100 (InGaZn) 3.55 -0.69 -0.08", "O 81 (InZn3) 3.57 0.19 0.08", "O 113 (GaZn3) 3.75 0.15 0.09", "O 73 (InZn2) 3.82 -0.61 0.05", "Ga 43 (4 O) 3.91 0.39 0.01", "O 158 (In2GaZn) 3.93 0.10 -0.06", "In 15 (5 O) 3.97 -0.33 0.09"]}, "initial-state_shifts_in_r²SCAN_of_the_cell's_95_O_other_than_a_hydroxyl's": {"mean_change_from_the_perfect_film_of_the_13_within_4_Å_eV": -0.12, "greatest_eV": {"here": 1.02, "at_the_same_sites_in_the_perfect_film": 0.68}, "number_over_+0.8_eV": {"here": 2, "at_the_same_sites_in_the_perfect_film": 0}}, "rough_addition_to_the_shifts_beside_the_defect_if_it_were_alone,_with_no_background_or_free_carriers,_as_a_point_charge_in_the_film's_calculated_static_permittivity_eV": -0.21, "mean_seconds_for_one_hole_on_16_vCPUs,_with_the_last_two_starting_from_r²SCAN's_orbitals": {"the start in PBEsol": 201, "r²SCAN": 373, "LAK": 425, "HSE06": 2269}, "run_times": ["r²SCAN ground state, with core levels and field gradients, in VASP, 2 runs (168 to 169 atoms): 502 to 1,001 s each on 16 vCPUs (AMD EPYC).", "single points with a core hole in r²SCAN, then LAK, then HSE06, in VASP, 3 runs (169 atoms): 2,534 to 3,959 s each on 16 vCPUs (AMD EPYC, Intel Xeon).", "LAK ground state, with core levels and field gradients, in VASP (169 atoms): 1,072 s on 16 vCPUs (AMD EPYC).", "HSE06 ground state, with core levels and field gradients, in VASP (169 atoms): 3,067 s on 16 vCPUs (Intel Xeon)."]}